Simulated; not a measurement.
{"formula": "SrLaMgTaO6", "space_group": "Pc", "property": "point defect", "of": {"defect": "Mg vacancy"}, "method": {"name": "HSE06 supercell at one k-point, with the atoms held where r²SCAN left them after a search in PBEsol, and corrected for its size", "program": "VASP 6.6.1, with our DFT code for the band gap and the permittivities, and pydefect 0.10.1 for the correction", "known_error": "This sort of defect wasn't checked systematically, but donors' levels deeper than 0.1 eV were 0.3 eV from measured ones on average, and anion vacancies' 0.5 eV; it binds localised holes less deeply than our study in r²SCAN, by up to 2 eV in the widest gaps."}, "notes": ["Charges from +4 to −2 were calculated, in a supercell of 80 atoms whose images lie 11.3 Å apart. There, at one mean-value k-point, away from Γ, VASP relaxed 68 defect structures with PBEsol, and then, with r²SCAN, the best at each charge that the defect held. A relaxation stops, often at its first step in the second functional, once it is predicted to gain under 4 meV more in the first or 8 meV in the second, and that gain is counted. One that runs out of steps may have up to 50 meV left. The size correction (after Kumagai and Oba) uses a static permittivity of 23 to 25 by axis.", "At a charge of 0 or above, the vacancy's holes can bond the anions around it in many ways. So further starting structures brought those anions together, or moved one towards the empty site. The most promising new structures, if any, were also relaxed in r²SCAN, and count where it finds them clearly lower. A still lower one isn't ruled out. Much of the conduction-band bottom lies on La, whose 4f levels r²SCAN misplaces, so the defect's levels are less sure than usual.", "Only the nearest neighbours are listed, so longer bonds may be left out.", "The remaining notes are on the crystal's structure and ground state.", "In a wide-gap oxide of Ti, V, Nb, Ta, Mo or W, the gap in r²SCAN is typically 0 to 15% below the measured edge of absorption, by our tests."], "caution": "Some of these results are doubtful; see the notes after them.", "values": {"host_band_gap_eV": 5.8, "stable_charges": [4, 3, 2, -2], "transition_levels": [{"charges": "+4/+3", "above_valence_band_eV": 0.58, "below_conduction_band_eV": 5.22}, {"charges": "+3/+2", "above_valence_band_eV": 0.94, "below_conduction_band_eV": 4.86}, {"charges": "+2/-2", "above_valence_band_eV": 1.28, "below_conduction_band_eV": 4.52}]}, "structure": {"cell": {"a": 5.629, "b": 5.666, "c": 9.751, "beta": 125.24}, "sites": [["Sr", "2a", 0, 0.2248, 0], ["La", "2a", 0.4856, 0.2854, 0.4982], ["Mg", "2a", 0.2448, 0.248, 0.7501], ["Ta", "2a", 0.7448, 0.247, 0.2497], ["O", "2a", 0.0004, 0.4804, 0.7882], ["O", "2a", 0.068, 0.0427, 0.2914], ["O", "2a", 0.4407, 0.4652, 0.2169], ["O", "2a", 0.5013, 0.0345, 0.7092], ["O", "2a", 0.5651, 0.2691, 0.0067], ["O", "2a", 0.9074, 0.2355, 0.4943]], "relaxed_in": "r²SCAN", "starting_structure": "a calculated one from the Materials Project"}, "ground_state": {"method": "r²SCAN", "program": "our DFT code", "energy_above_hull_meV_per_atom": 0, "magnetic_order": "none"}, "notes_on_the_results": {"notes": ["VASP then ran HSE06 on seven of the defect's structures and on the perfect cell, with the atoms held. Those are the states that were stable in r²SCAN or might become so, and the hybrid hasn't tested any other charge. The valence-band top is the perfect cell's highest level, moved by r²SCAN's step from its k-point to the true top, and the gap of 5.8 eV is HSE06's by our DFT code. These values leave out spin–orbit coupling, which narrows the ground state's gap by 0.04 eV.", "As the Fermi level rises through the gap, the defect's charge goes from +4 to +3, then +2, then −2. (+4/+3) lies 0.58 eV above the valence-band top and 5.22 eV below the conduction-band bottom. (+3/+2) lies 0.94 eV above the valence-band top and 4.86 eV below the conduction-band bottom. (+2/−2) lies 1.28 eV above the valence-band top and 4.52 eV below the conduction-band bottom. It takes more than one electron at once (negative U), and there the charge +1 lies 0.23 eV higher, 0 lies 0.39 eV higher and −1 lies 0.34 eV higher.", "Counting from the valence-band top, the study from r²SCAN's energies, in the same gap, has (+4/+3) at 0.76 eV; (+3/+2) at 1.04 eV; (+2/−1) at 1.22 eV; (−1/−2) at 1.29 eV. That study's energy at a charge of −1 isn't plain r²SCAN's, whose self-interaction tends to spread a carrier. The trapped hole's energy is taken from its orbital, as calculated in the same structure without that carrier.", "At a charge of −2, its 6 nearest O (at first 2.09 Å away) move about 0.15 Å outwards. At a charge of +2, one O atom nearby moves 1.8 Å, and then has 2 O at 1.47 Å. At a charge of +3, with one unpaired electron and 89% of the atoms' spin on three O, one O atom nearby moves 1.8 Å towards the site, and then has 2 O at 1.37 Å. At a charge of +4, one O atom nearby moves 1.5 Å, and then has 1 O at 1.37 Å, while one other O atom moves 1.3 Å, and 4 atoms have between them formed 2 O–O bonds of 1.37 to 1.40 Å.", "At a charge of +1, HSE06 leaves a force of 2.0 eV/Å, net of any in the perfect cell, on an atom of a localised state that misses being stable by 0.23 eV, so that state might gain up to some tenths of an eV by relaxing. With self-interaction taken out, the study in r²SCAN traps a hole 1.29 eV from the valence-band top, at a charge of −1. Methods can differ by half an eV or more on such a carrier, even on one structure.", "In the study in r²SCAN, the last hole at a charge of +4 is bound hardly more deeply, if at all, than one that traps itself in the perfect crystal, which gains 0.72 eV with its self-interaction avoided. So it may belong or pass to the host, and that charge may not be stable. In such a compound of Ta, HSE06's gap may be too wide as well as too narrow, and the levels' depths err with it."]}, "run_times": {"this_property": ["Our DFT code, r²SCAN single point (20 atoms, 36 k-points): 13 s on 4 vCPUs (Intel Xeon).", "Our DFT code, HSE06 single point with band energies (20 atoms, 24 k-points, bands at 2 k-points): 91 s on 16 vCPUs (AMD EPYC).", "Our DFT code, r²SCAN single point with band energies (20 atoms, 80 k-points, bands at 4 k-points): 25 s on 4 vCPUs (Intel Xeon).", "Our DFT code, r²SCAN DFPT Γ-point phonons, permittivity and Born charges with their ground state (20 atoms, 36 k-points, further k-points of its own for the field's response): 65 s on 16 vCPUs (AMD EPYC).", "pydefect, finite-size charge corrections, 72 runs: 2 to 4 s each on 4 vCPUs, summing to 2.7 min.", "Its runs, timed or not, include those on the perfect crystal, and the semilocal search for the defect's structures."]}}